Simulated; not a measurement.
{"reaction": "Ir(C5Me5)(chd) + NH3 → Ir(NH2)(chd) + C5Me5H", "what": "Exchange of C5Me5 in (1,3-cyclohexadiene)(pentamethylcyclopentadienyl)iridium with NH3, in the gas", "ligands": {"C5Me5": "pentamethylcyclopentadienyl", "chd": "1,3-cyclohexadiene", "NH2": "amido"}, "about": "Each species is calculated as one uncharged molecule in vacuum, in its lowest form found, whatever its form in a real solid, liquid or vapour. Molecules are chosen to fill series, and some have never been made.", "series": ["Exchange of X in Ir(chd)X with NH3, in the gas"], "method": {"program": "The DFT code, in Gaussian basis sets, with all electrons and scalar relativity (X2C).", "structures": "Shapes, conformers and spins were searched with the learned potential OrbMol-v2. The lowest few of each spin were then relaxed in PBE0-D3(BJ), which also gave the harmonic vibrations. That used x2c-TZVPPall on C and H, and the energies' basis on other atoms.", "energies": "Single points on those structures, each with a search for lower electronic states, in x2c-TZVPPall (quadruple zeta from K on) with added diffuse functions, and with no counterpoise correction. Open shells are unrestricted, and so is a singlet where that lowers it. Each species has the spin that is lowest in ωB97M-V, which is the main method. ωB97M(2) is a double hybrid. Its second-order term can fail badly for a partly filled d shell, above all in the first row.", "CCSD(T)": "On restricted Hartree–Fock orbitals, in x2c-TZVPPall, plus MP2's change on going to x2c-QZVPPall with added diffuse functions. Hf to Hg instead have cc-pwCVTZ-PP and cc-pwCVQZ-PP, with core potentials. The valence is correlated, with any shells just under it, and the rest is frozen. It isn't extrapolated to a complete basis.", "thermal_terms": "An ideal gas at 1 bar, of rigid rotors with PBE0-D3(BJ)'s unscaled harmonic vibrations. The entropy of modes under about 100 cm⁻¹ is damped by Grimme's formula. Only one conformer counts, so entropies and free energies of floppy molecules are rough. All the methods share these terms, and the spin–orbit shift.", "charges_and_bond_orders": "Intrinsic charges and spin populations come from the DFT code's own form of intrinsic atomic orbitals, and bond orders are Wiberg–Mayer indices in similar orbitals.", "spin_orbit_coupling": "Its shift is that of self-consistent two-component PBE0, in a triple-zeta basis with spin–orbit core potentials on heavy atoms. A light degenerate radical has its first-order lowering instead, and a free F, Cl or Br atom has its hydride's shift plus that lowering (an atom's from the DFT code's built-in PBE atom)."}, "check_against_measurements": "This reaction counts as unchecked, as the check had too few cases like it. On 30 measured exchange enthalpies (nearly all the mean, per ligand, of replacing all of a centre's halides, methyls or hydrides with HF or water), ωB97M-V is off by a mean of 5 kJ/mol (11%), and passes the marks that were set beforehand.", "check_of_the_search": "Of 139 random reactions that were searched again, with 2.5 times the effort and other random starts, 0 of 263 species and 2 of 32 saddles came out over 4 kJ/mol lower. The largest fall in a barrier was 41 kJ/mol (13%). The reaction enthalpies moved by a mean of 0.1 kJ/mol (0.04%). That leaves out 1 whose repeat hadn't ended.", "products_less_reactants": {"enthalpy_at_298_K_kJ_per_mol": {"ωB97M-V": 212.1, "PBE0-D3(BJ)": 202.7, "r²SCAN-D4": 184.2, "ωB97M(2)": 231.4, "CCSD(T)": 206.2}, "agreement": "The 5 values agree on its sign. They span 47 kJ/mol, or 22% of ωB97M-V's.", "its_parts_kJ_per_mol": {"ωB97M-V electronic energy": 214.1, "spin–orbit shift": -0.4, "PBE0-D3(BJ) zero-point energy": 2.1, "heating to 298 K": -3.7}, "PBE0-D3(BJ)_entropy_at_298_K_J_per_mol_K": 55, "ωB97M-V_Gibbs_energy_at_1_bar_kJ_per_mol": {"298 K": 196, "500 K": 184, "700 K": 173}, "D3(BJ)_dispersion's_part_of_PBE0's_value_kJ_per_mol": 25.4}, "barrier": {"path": "One step, in the reactant's spin, in which one molecule of the co-reactant binds to the centre, and passes a hydrogen to the leaving ligand's donor atom. No other mechanism was searched, and one may be faster. Any complex of the two reactants isn't calculated here. Where a Lewis acid meets a base such as NH3 or H2O, the barrier from their complex can be higher by 100 kJ/mol or more.", "search": "It's the lowest found in 24 tries with the learned potential OrbMol-v2, refined in PBE0-D3(BJ). Only the potential's own saddle, which lies close by, was followed downhill to both sides.", "check_against_measurements": "This kind of step is unchecked, as the check had no such case. A check on 9 measured activation energies (of β-hydride elimination from alkyls of B, Al and Ga, and of the decay of SiH4, Si2H6 and GeH4) missed its marks, as only 5 gave a saddle in PBE0. With ωB97M-V added for such saddles, 9 of the same cases give one, and ωB97M-V is off by a mean of 10 kJ/mol (6.3%), and most on Si2H6, whose saddle lies under its products. Its changes between like molecules are 83% off, and too few are clear for a verdict.", "notes": ["In enthalpy the saddle lies below the separate products, so parting those takes more than this barrier."], "from_the_separate_reactants_to_the_saddle_without_tunnelling": {"enthalpy_at_298_K_kJ_per_mol": {"ωB97M-V": 191.8, "PBE0-D3(BJ)": 167.3, "r²SCAN-D4": 147.1, "ωB97M(2)": 186.8}, "agreement": "The 4 values agree on its sign. They span 45 kJ/mol, or 23% of ωB97M-V's.", "its_parts_kJ_per_mol": {"ωB97M-V electronic energy": 204.0, "spin–orbit shift": -2.4, "PBE0-D3(BJ) zero-point energy": -4.3, "heating to 298 K": -5.5}, "PBE0-D3(BJ)_entropy_at_298_K_J_per_mol_K": -160, "ωB97M-V_Gibbs_energy_at_1_bar_kJ_per_mol": {"298 K": 240, "500 K": 273, "700 K": 306}, "D3(BJ)_dispersion's_part_of_PBE0's_value_kJ_per_mol": -17.3}, "saddle_in_PBE0-D3(BJ)": {"imaginary_wavenumber_cm⁻¹": 1104, "breaking": [{"bond": "N–H", "length_Å": 1.38, "order": 0.38}, {"bond": "Ir–C", "length_Å": 2.942, "order": 0.04}], "forming": [{"bond": "C–H", "length_Å": 1.31, "order": 0.47}, {"bond": "Ir–N", "length_Å": 2.058, "order": 0.51}], "moving_hydrogen's_intrinsic_charge_e": 0.23, "centre's_intrinsic_charge_e": 0.86, "atoms_Å": "Ir 0.000 0.000 0.000; C 3.417 0.786 2.621; C 2.123 0.315 2.012; C 1.058 -0.237 2.794; C 0.661 0.295 4.123; C 0.407 -1.261 2.103; C -0.712 -2.102 2.627; C 1.152 -1.553 0.891; C 1.218 -2.904 0.258; C 2.093 -0.483 0.744; C 3.245 -0.485 -0.208; H 3.985 1.401 1.920; H 3.232 1.399 3.507; H 4.065 -0.044 2.925; H 1.363 -0.034 4.895; H -0.333 -0.036 4.421; H 0.677 1.388 4.128; H -0.345 -2.884 3.299; H -1.249 -2.594 1.816; H -1.438 -1.508 3.183; H 1.814 -3.581 0.878; H 1.687 -2.862 -0.725; H 0.230 -3.353 0.139; H 3.507 0.529 -0.518; H 4.142 -0.925 0.242; H 3.018 -1.050 -1.113; C -0.884 1.303 -2.582; C -2.092 1.452 -1.655; C -2.020 0.422 -0.546; C -1.697 -0.943 -0.865; C -0.572 -1.078 -1.716; C 0.014 0.199 -2.070; H -1.194 1.078 -3.609; H -0.316 2.235 -2.631; H -2.106 2.448 -1.206; H -3.032 1.354 -2.210; H -2.747 0.557 0.250; H -2.173 -1.803 -0.409; H -0.158 -2.041 -1.984; H 0.993 0.150 -2.541; N 0.535 1.857 0.706; H 1.446 1.365 1.618; H 1.083 2.376 0.031; H -0.229 2.455 0.997"}}, "rates": {"method": "Transition-state theory for this one path, with no tunnelling or recrossing, for a free precursor molecule in 100 Pa of the co-reactant. It's capped where the step or its reverse would outrun the collisions of hard spheres 5 Å across. Where the two bind by over about 90 kJ/mol, most of the precursor can be held as their complex, and reacts more slowly than this. It's the forward rate alone, in the high-pressure limit, so a small molecule at a reactor's pressure can be far slower, and a surface far faster. The rates aren't checked against measurements, and an error of 10 kJ/mol changes one 8-fold at 300 °C. The methods share their entropies, whose error can be tenfold too, and isn't in the spread.", "200 °C": {"log10_of_the_rate_per_s": {"ωB97M-V": -19.7, "PBE0-D3(BJ)": -16.9, "r²SCAN-D4": -14.7, "ωB97M(2)": -19.1}, "spread_across_methods_in_powers_of_ten": 4.9, "in_ωB97M-V": {"set_by": "the saddle", "ΔH_kJ_per_mol": 192, "log10_of_the_prefactor_of_exp(−ΔH/RT)_per_s": 1.6}}, "300 °C": {"log10_of_the_rate_per_s": {"ωB97M-V": -15.9, "PBE0-D3(BJ)": -13.7, "r²SCAN-D4": -11.8, "ωB97M(2)": -15.4}, "spread_across_methods_in_powers_of_ten": 4.1, "in_ωB97M-V": {"set_by": "the saddle", "ΔH_kJ_per_mol": 193, "log10_of_the_prefactor_of_exp(−ΔH/RT)_per_s": 1.7}}, "400 °C": {"log10_of_the_rate_per_s": {"ωB97M-V": -13.2, "PBE0-D3(BJ)": -11.3, "r²SCAN-D4": -9.8, "ωB97M(2)": -12.9}, "spread_across_methods_in_powers_of_ten": 3.5, "in_ωB97M-V": {"set_by": "the saddle", "ΔH_kJ_per_mol": 194, "log10_of_the_prefactor_of_exp(−ΔH/RT)_per_s": 1.8}}}, "species": [{"species": "Ir(C5Me5)(chd)", "name": "(1,3-cyclohexadiene)(pentamethylcyclopentadienyl)iridium", "formula": "C16H23Ir", "spin": "singlet", "spins_tried": ["singlet", "triplet"], "starts_relaxed": {"by the learned potential": 54, "by DFT, until clearly higher": 4}, "in_PBE0-D3(BJ)": {"bonds_to_the_centre": [{"ligand": "C5Me5", "count": 1, "binds": "by 5 of its 5 possible donor atoms", "distances_Å": {"Ir–C": [2.165, 2.178, 2.179, 2.244, 2.244]}, "sum_of_those_bonds'_orders": 1.37, "ligand's_intrinsic_charge_e": -0.29}, {"ligand": "chd", "count": 1, "binds": "by 4 of its 4 possible donor atoms", "distances_Å": {"Ir–C": [2.109, 2.109, 2.123, 2.123]}, "sum_of_those_bonds'_orders": 1.92, "ligand's_intrinsic_charge_e": -0.47}], "angles_degrees": {"C5Me5–Ir–chd": [175]}, "centre's_charge_e": {"intrinsic": 0.76, "Bader": 0.54}, "dipole_moment_D": 2.01, "highest_filled_level_eV": -5.27, "orbital_gap_eV": 4.97, "zero_point_energy_kJ_per_mol": 913.8, "entropy_at_298_K_J_per_mol_K": 567, "strongest_harmonic_infrared_bands_[cm⁻¹,km/mol]": [[3027, 212], [3041, 170], [3111, 43], [3132, 51], [3140, 70]], "atoms_Å": "Ir 0.000 0.000 0.000; C 3.148 0.552 1.064; C 1.803 -0.024 1.336; C 0.735 0.631 2.024; C 0.777 2.006 2.592; C -0.355 -0.292 2.130; C -1.640 -0.047 2.840; C 0.040 -1.537 1.524; C -0.725 -2.814 1.552; C 1.374 -1.352 1.016; C 2.203 -2.403 0.364; H 3.603 0.101 0.182; H 3.094 1.628 0.895; H 3.825 0.384 1.908; H 1.189 2.000 3.606; H -0.220 2.444 2.645; H 1.398 2.668 1.988; H -1.560 -0.321 3.897; H -2.448 -0.633 2.404; H -1.929 1.003 2.790; H -0.498 -3.392 2.454; H -0.486 -3.436 0.689; H -1.799 -2.631 1.535; H 2.920 -1.970 -0.334; H 2.766 -2.973 1.109; H 1.582 -3.104 -0.193; C -2.425 -0.370 -1.825; C -1.283 -1.070 -2.561; C 0.043 -0.551 -2.050; C 0.256 0.865 -1.907; C -0.809 1.518 -1.220; C -1.857 0.613 -0.825; H -3.091 0.147 -2.526; H -3.043 -1.097 -1.292; H -1.325 -2.150 -2.400; H -1.356 -0.916 -3.644; H 0.909 -1.121 -2.378; H 1.166 1.382 -2.184; H -0.762 2.564 -0.942; H -2.585 1.021 -0.127"}}, {"species": "NH3", "name": "ammonia", "formula": "H3N", "smiles": "N", "spin": "singlet"}, {"species": "Ir(NH2)(chd)", "name": "amido(1,3-cyclohexadiene)iridium", "formula": "C6H10IrN", "spin": "singlet", "spins_tried": ["singlet", "triplet"], "starts_relaxed": {"by the learned potential": 54, "by DFT, until clearly higher": 4}, "in_PBE0-D3(BJ)": {"bonds_to_the_centre": [{"ligand": "NH2", "count": 1, "distances_Å": {"Ir–N": 1.886}, "bond_order": 0.9, "relaxed_force_constant_N_per_m": 405, "ligand's_intrinsic_charge_e": -0.34}, {"ligand": "chd", "count": 1, "binds": "by 4 of its 4 possible donor atoms", "distances_Å": {"Ir–C": [2.076, 2.076, 2.124, 2.124]}, "sum_of_those_bonds'_orders": 2.24, "ligand's_intrinsic_charge_e": -0.18}], "angles_degrees": {"N–Ir–chd": [166]}, "centre's_charge_e": {"intrinsic": 0.52, "Bader": 0.54}, "dipole_moment_D": 0.24, "highest_filled_level_eV": -5.8, "orbital_gap_eV": 5.02, "zero_point_energy_kJ_per_mol": 397.0, "entropy_at_298_K_J_per_mol_K": 375, "strongest_harmonic_infrared_bands_[cm⁻¹,km/mol]": [[411, 64], [655, 48], [724, 49], [1044, 26], [3040, 69]], "atoms_Å": "Ir 0.000 0.000 0.000; N 0.317 0.953 -1.597; H 1.136 0.714 -2.142; H -0.199 1.696 -2.041; C -1.803 1.010 2.061; C -2.623 -0.025 1.279; C -1.707 -1.017 0.601; C -0.591 -1.566 1.307; C 0.165 -0.612 2.027; C -0.325 0.726 1.917; H -2.004 2.017 1.689; H -2.069 1.010 3.124; H -3.233 0.465 0.519; H -3.315 -0.564 1.936; H -2.181 -1.670 -0.126; H -0.225 -2.572 1.153; H 1.132 -0.860 2.444; H 0.338 1.509 2.274"}}, {"species": "C5Me5H", "name": "pentamethylcyclopentadiene", "formula": "C10H16", "smiles": "CC1=C(C)C(C)C(C)=C1C", "spin": "singlet"}], "run_times": ["search over shapes, conformers and spins, with the learned potential OrbMol-v2, 4 runs (4 to 40 atoms): 11 to 360 s each on 4 vCPUs (AMD EPYC).", "PBE0-D3(BJ) relaxations and vibrations, in the DFT code (40 atoms): 1,131 s on 16 vCPUs (AMD EPYC).", "single points in four functionals, with PBE0's charges and bond orders, in the DFT code (40 atoms): 380 s on 16 vCPUs (AMD EPYC).", "PBE0-D3(BJ) relaxations and vibrations, in the DFT code (4 atoms): 7 s on 4 vCPUs (AMD EPYC).", "single points in four functionals, with PBE0's charges and bond orders, in the DFT code (4 atoms): 15 s on 4 vCPUs (AMD EPYC).", "PBE0-D3(BJ) relaxations and vibrations, in the DFT code, 2 runs (18 to 26 atoms): 76 to 629 s each on 8 vCPUs (AMD EPYC).", "single points in four functionals, with PBE0's charges and bond orders, in the DFT code, 2 runs (18 to 26 atoms): 93 to 406 s each on 8 vCPUs (AMD EPYC).", "PBE0 single points without and with spin–orbit coupling, in the DFT code, 2 runs (40 to 44 atoms): 34 to 40 s each on 16 vCPUs (AMD EPYC).", "CCSD(T) in a triple-zeta basis, and MP2 in a quadruple-zeta one, in the DFT code (40 atoms): 246 s on one H200.", "PBE0 single points without and with spin–orbit coupling, in the DFT code (4 atoms): 3 s on 4 vCPUs (AMD EPYC).", "CCSD(T) in a triple-zeta basis, and MP2 in a quadruple-zeta one, in the DFT code (4 atoms): 3 s on 4 vCPUs (AMD EPYC).", "PBE0 single points without and with spin–orbit coupling, in the DFT code, 2 runs (18 to 26 atoms): 14 to 17 s each on 8 vCPUs (AMD EPYC).", "CCSD(T) in a triple-zeta basis, and MP2 in a quadruple-zeta one, in the DFT code, 2 runs (18 to 26 atoms): 347 to 394 s each on 32 vCPUs (AMD EPYC).", "search for the saddle point, with the learned potential OrbMol-v2 (44 atoms): 1,760 s on 4 vCPUs (AMD EPYC).", "PBE0-D3(BJ) saddle search and vibrations, in the DFT code (44 atoms): 445 s on 32 vCPUs (AMD EPYC).", "single points in four functionals, with PBE0's charges and bond orders, in the DFT code (44 atoms): 265 s on 32 vCPUs (AMD EPYC)."]}